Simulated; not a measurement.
{"formula": "Na2Ga2GeO6", "space_group": "C2/m", "property": "point defect", "of": {"defect": "Na vacancy"}, "method": {"name": "r²SCAN supercell at one k-point, searched from several starting structures in PBEsol, corrected for its size, and set against HSE06's band edges", "program": "VASP 6.6.1, with our DFT code for the band edges and the permittivity, and pydefect 0.10.1 for the correction", "known_error": "This sort of defect wasn't checked systematically, but donors' levels deeper than 0.1 eV were 0.4 eV from measured ones on average, and anion vacancies' 0.6 eV, and localised holes were up to 0.8 eV too deep; formation energies were 0.5 eV off for Schottky and Frenkel pairs, nearly all in halides, and a like calculation of neutral oxygen vacancies was 0.8 eV off."}, "notes": ["Charges from +3 to −1 were calculated, in a supercell of 88 atoms whose images lie 10.1 Å apart. There, at one mean-value k-point, away from Γ, VASP relaxed twelve defect structures with PBEsol, and then, with r²SCAN, the best at each charge that the defect held. A relaxation stops, often at its first step in the second functional, once it is predicted to gain under 4 meV more in the first or 8 meV in the second, and that gain is counted. One that runs out of steps may have up to 50 meV left. The size correction (after Kumagai and Oba) uses a static permittivity of 5.2 to 11.1 by axis.", "The remaining notes are on the crystal's structure and ground state.", "The gap in r²SCAN is typically 20 to 30% too narrow, by our tests."], "caution": "Some of these results are doubtful; see the notes after them.", "values": {"host_band_gap_eV": 5.15, "stable_charges": [0, -1], "further_charges_may_be_stable": true, "transition_levels": [{"charges": "0/-1", "above_valence_band_eV": 1.27, "below_conduction_band_eV": 3.88, "kind": "hole localised at the defect"}], "formation_energy_with_fermi_level_at_valence_band_top_eV": {"+1": 2.28, "0": 1.85, "-1": 3.12}, "formation_energy_with_fermi_level_in_mid_gap_eV": 0.55, "growth_for_these_energies": {"favours_the_defect": "most", "chemical_potentials_from_elements_at_0_K_eV": {"Na": -2.47}, "in_equilibrium_with": ["the phases into which the crystal would decompose, in its place", "O₂ gas at 1000 K and 1 bar", "solid NaGaO₂ from the Materials Project", "solid Ga₂O₃ from the Materials Project"]}, "opposite_growth": {"chemical_potentials_from_elements_at_0_K_eV": {"Na": -1.57}, "in_equilibrium_with": ["the phases into which the crystal would decompose, in its place", "elemental Ge", "solid NaGaO₂ from the Materials Project", "solid NaGaGeO₄ (structure by analogy)", "solid Na₂GeO₃ from the Materials Project"], "adds_to_formation_energy_eV": 0.9}, "unpaired_electrons": {"0": 1, "-1": 0}, "capture_of_a_carrier": {"charge_before": 0, "captures": "electron", "zero_phonon_line_eV": 3.88, "relaxation_energy_eV": 1.33, "mean_phonon_energy_meV": 61, "huang_rhys_factor": 21.8, "classical_barrier_to_nonradiative_capture_eV": 1.23, "emission_peak_if_radiative_eV": 2.56, "emission_width_at_300_K_eV": 0.74}}, "structure": {"cell": {"a": 5.074, "b": 8.725, "c": 5.719, "beta": 107.57}, "sites": [["Na", "4g", 0, 0.1696, 0], ["Ga", "4h", 0, 0.3344, 0.5], ["Ge", "2c", 0, 0, 0.5], ["O", "4i", 0.254, 0, 0.3145], ["O", "8j", 0.222, 0.1626, 0.6887]], "relaxed_in": "r²SCAN", "starting_structure": "a calculated one from the Alexandria database"}, "ground_state": {"method": "r²SCAN", "program": "our DFT code", "energy_above_hull_meV_per_atom": 12, "magnetic_order": "none"}, "notes_on_the_results": {"notes": ["Aligned by the mean electrostatic potential, HSE06's valence-band top lies 0.80 eV below r²SCAN's, and its conduction-band bottom 0.28 eV above r²SCAN's, whose gap is 4.07 eV with the supercell's settings. Unless it is said below, a deep level stays put while those edges move, so its depth changes by that edge's shift.", "At the level (0/−1) the hole is localised on a pair of O that were 2.60 Å apart. Its energy is taken from the orbital that it empties, in the distorted cell with that orbital filled, since r²SCAN would spread it out, and moves with the valence-band top from r²SCAN to HSE06. It isn't known whether the defect can turn positive, since no starting structure put a second hole into the first one's distortion.", "At a charge of −1, its 6 nearest O (at first 2.38 to 2.41 Å away) move about 0.05 Å outwards, and its 2 nearest Na (at first 2.90 Å away) move about 0.4 Å inwards. At a charge of 0 the defect has the localised hole. It is shared by two O, which close from 2.60 to 2.35 Å and hold 50% and 39% of its orbital.", "At a charge of +1 it or the atoms near it can rearrange, but the best such structure that was found misses being stable by 0.43 eV where it comes nearest: its 6 nearest O (at first 2.38 to 2.41 Å away) move by up to 0.2 Å outwards and 0.6 Å inwards, and its 2 nearest Na (at first 2.90 Å away) move about 0.35 Å inwards, and two O have formed a bond of 1.56 Å.", "These energies put the crystal 12 meV per atom above its competing phases of other formulas, which is within the functional's error, so it is taken as level with them, which narrows the chemical potentials' range or fixes them.", "At a charge of 0 the defect can capture an electron from the conduction-band bottom, which frees 3.88 eV. The atoms then move, by 2.3 amu^½ Å in mass-weighted distance, and give 1.33 eV to phonons, so the emission peaks at 2.56 eV. Of that relaxation, 0.36 eV is the correction for the cell's size, mostly for the ions' polarisation beyond it. The motion and its forces are only those within the cell. By the forces that set off that motion, the phonons' mean energy is 61 meV, and so the Huang–Rhys factor is 22. That makes the band 0.67 eV wide at half its height in the cold, and 0.74 eV at 300 K. The two states' parabolas cross 1.2 eV up, which is the classical barrier to capture without light. Any error in HSE06's gap passes into these energies. Stiff modes rule the phonons' mean energy, so the Huang–Rhys factor is a lower bound. In our tests in GaN, this method's emission peaks were 0.15 to 0.9 eV too low.", "By this method a hole also traps itself in the perfect crystal, by 0.71 eV, so no more than the rest of its depth binds it to the defect.", "O₂ is taken as no richer than at 1000 K and 1 bar, and all else is at 0 K. With the Fermi level less than 2.03 eV below the conduction-band bottom its energy is below zero, so it would form until it had pushed the Fermi level back.", "HSE06 often makes so wide a gap too narrow, by a few tenths of an eV or, in the widest, by over 2 eV, so levels may lie further from one edge or both than is given, and one just inside the true gap may be missed. The edges' error also passes into the formation energies of charged states, and of those with a shallow or localised carrier."]}, "run_times": {"this_property": ["Our DFT code, r²SCAN single point (11 atoms, 84 k-points): 10 s on 4 vCPUs (Intel Xeon).", "Our DFT code, HSE06 single point with band energies (11 atoms, 45 k-points, bands at 3 k-points): 18 s on 16 vCPUs (AMD EPYC).", "Our DFT code, r²SCAN single point with band energies (11 atoms, 180 k-points, bands at 4 k-points): 20 s on 4 vCPUs (Intel Xeon).", "Our DFT code, r²SCAN DFPT Γ-point phonons, permittivity and Born charges with their ground state (11 atoms, 84 k-points, further k-points of its own for the field's response): 32 s on 16 vCPUs (Intel Xeon).", "pydefect, finite-size charge corrections, 19 runs: 2 to 4 s each on 4 vCPUs, summing to 56 s.", "Its runs, timed or not, include those on the perfect crystal, and any on an element, but not those behind its hull of competing phases."]}}